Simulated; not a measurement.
{"formula": "CaLa2HfP4", "space_group": "P2/m", "property": "electric field gradients and quadrupole couplings", "method": {"name": "r²SCAN", "program": "dft", "known_error": "In our tests on 74 crystals, 83 quadrupole couplings of various elements lay typically 10% from the measured ones, and within 25% four times in five, though small ones can be far off."}, "notes": ["The gradients are for atoms at rest. Vzz is the tensor's principal value of largest size. A coupling is the size of eQVzz/h, for the isotope's tabulated quadrupole moment Q (Stone, IAEA, INDC(NDS)-0833, 2021). A site's number counts its element's sites in the structure's order.", "Spin–orbit coupling is left out, which can move the gradients at and beside Hf. In our tests it moved some heavy elements' by next to nothing, and Bi's in Bi₂Se₃ by over half."], "caution": "Some of these results are doubtful; see the notes after them.", "structure": {"cell": {"a": 7.02, "b": 4.083, "c": 7.126, "beta": 109.16}, "sites": [["Ca", "1a", 0, 0, 0], ["La", "1e", 0.5, 0.5, 0], ["La", "1g", 0.5, 0, 0.5], ["Hf", "1f", 0, 0.5, 0.5], ["P", "2m", 0.2222, 0, 0.7276], ["P", "2n", 0.2305, 0.5, 0.2621]], "relaxed_in": "r²SCAN", "starting_structure": "a calculated one from the Alexandria database"}, "values": {"sites": {"Ca": {"Vzz_1e21_V_per_m2": 0.28, "asymmetry": 0.87, "isotope": "43Ca", "quadrupole_coupling_size_MHz": 0.276, "highest_NQR_line_MHz": 0.054}, "La1": {"Vzz_1e21_V_per_m2": -1.78, "asymmetry": 0.12, "Vzz_axis": "at 79° to its shortest bond (to P)", "isotope": "139La", "quadrupole_coupling_size_MHz": 8.85, "highest_NQR_line_MHz": 1.89}, "La2": {"Vzz_1e21_V_per_m2": 1.68, "asymmetry": 0.13, "Vzz_axis": "towards a neighbouring P", "isotope": "139La", "quadrupole_coupling_size_MHz": 8.36, "highest_NQR_line_MHz": 1.79}, "Hf": {"Vzz_1e21_V_per_m2": -10.3, "asymmetry": 0.07, "isotope": "177Hf", "quadrupole_coupling_size_MHz": 839, "highest_NQR_line_MHz": 180}, "P1": {"Vzz_1e21_V_per_m2": -2.25, "asymmetry": 0.22}, "P2": {"Vzz_1e21_V_per_m2": 1.32, "asymmetry": 0.13}}}, "ground_state": {"method": "r²SCAN", "program": "dft", "energy_above_hull_meV_per_atom": 89, "magnetic_order": "none"}, "notes_on_the_results": {"notes": ["At Ca, Hf, P1 and P2, a coarser mesh of k-points may change the gradient by up to a quarter, or by 0.04 × 10²¹ V/m² where it is small.", "Where the asymmetry is near 1, Vzz's sign and axis say little."]}, "run_times": {"this_property": ["r²SCAN single point with electric field gradients, 2 runs (8 atoms): 12 s (960 k-points) and 27 s (1,920 k-points) on 16 vCPUs (AMD EPYC)."]}}